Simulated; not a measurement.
{"formula": "La2Co15Cu2", "space_group": "R-3m", "property": "Bader charges", "method": {"name": "r²SCAN, with Bader's analysis of the density", "program": "our DFT code", "known_error": "In our tests on over 100 crystals, our DFT code's and VASP's mean charges of an element differed by 0.01 e in the median, and by about 0.3 e at most, in perchlorates, where our DFT code's match a calculation with all the electrons."}, "notes": ["Sites are numbered by element in the order of the structure's list, and are given only where an element's atoms differ by 0.05 e or more.", "A Bader charge is not an oxidation state: in a salt it's usually smaller, and in an alloy it also counts how the atoms share the space.", "Our own script averages the atoms' charges, and gives any maximum of the density on a bond between two like atoms of a non-metal or metalloid to those atoms.", "Electrons between the atoms, as in an electride, count as an atom's unless the density has a maximum there.", "The remaining notes are on the crystal's structure and ground state.", "r²SCAN puts the magnetic metals Cr, Fe and Co too low in energy beside many of their compounds, so one that has been made can seem unstable, most of all where that element is among its competing phases.", "r²SCAN can give a metal moments that are too large, or that the real one lacks, and can choose the wrong order."], "values": {"mean_charges_e": {"La": 1.45, "Co": -0.18, "Cu": -0.13}, "charges_of_unlike_sites_e": {"Co1": -0.18, "Co2": -0.14, "Co3": -0.21}, "mean_basin_volumes_Å3": {"La": 19.4, "Co": 12.8, "Cu": 11.8}}, "structure": {"cell": {"a": 8.495, "c": 12.212}, "sites": [["La", "6c", 0, 0, 0.3375], ["Co", "9d", 0.5, 0, 0.5], ["Co", "18f", 0.2792, 0, 0], ["Co", "18h", 0.1662, 0.8338, 0.1726], ["Cu", "6c", 0, 0, 0.0974]], "relaxed_in": "r²SCAN", "starting_structure": "a calculated one from the Alexandria database"}, "ground_state": {"method": "r²SCAN", "program": "our DFT code", "energy_above_hull_meV_per_atom": 55, "magnetic_order": "ferromagnetic"}, "run_times": {"this_property": ["Our DFT code, r²SCAN single point with Bader charges (19 atoms, 400 k-points, spin-polarised): 2.1 min on 16 vCPUs (Intel Xeon)."]}}